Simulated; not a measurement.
{"formula": "La4ZnGeO", "space_group": "Cmcm", "property": "relaxed structure and formation energy", "method": {"name": "r²SCAN", "program": "dft", "known_error": "On alloys and other crystals with few anions or none in our tests, it missed measured formation enthalpies by 0.05 eV per atom and volumes by 1.5% on average. Its competing phases and elements may have used any of our builds. Put on one zero, their energies agreed within 0.13 meV per atom in nine of ten, but about one magnetic run in fifty ended in another state."}, "notes": ["A learned potential took the relaxation's first steps, and DFT finished it. No distortion of lower symmetry was looked for, except any that an order of spins or orbitals brings, so the crystal may be unstable against one.", "The hull is built from a list of measured and predicted phases of these elements, in the same method. Most of those were relaxed by a learned potential and then loosely by DFT, which in a few left the potential's cell as it was.", "The states at the Fermi level are averaged over about 0.1 eV.", "A label such as La1 counts that element's sites, in the structure's order.", "The formation energy is relative to double hcp La, hcp Zn, diamond Ge and O₂ molecules.", "Our list of phases has no other structure of this formula, so none was compared."], "structure": {"cell": {"a": 6.87, "b": 16.163, "c": 6.87}, "sites": [["La", "4c", 0, 0.0717, 0.25], ["La", "4c", 0, 0.4312, 0.25], ["La", "8d", 0.25, 0.25, 0], ["Zn", "4c", 0, 0.6192, 0.25], ["Ge", "4c", 0, 0.8856, 0.25], ["O", "4c", 0, 0.2529, 0.25]], "relaxed_in": "r²SCAN", "before_relaxation": {"source": "a calculated one from the Alexandria database", "space_group": "Cmcm", "cell": {"a": 6.88, "b": 16.105, "c": 6.904}, "sites": [["La", "4c", 0, 0.0721, 0.25], ["La", "4c", 0, 0.4277, 0.25], ["La", "8d", 0.25, 0.25, 0], ["Zn", "4c", 0, 0.6186, 0.25], ["Ge", "4c", 0, 0.8844, 0.25], ["O", "4c", 0, 0.2537, 0.25]]}}, "values": {"formation_energy_eV_per_atom": -1.22, "energy_above_hull_meV_per_atom": 85, "cohesive_energy_eV_per_atom": 4.64, "band_gap_eV": 0.0, "states_at_fermi_level_per_eV_per_atom": 0.81, "unenhanced_sommerfeld_coefficient_mJ_per_K2_per_mol_of_atoms": 1.9, "density_g_per_cm3": 6.18, "volume_Å3_per_atom": 27.24, "magnetic_order": "none", "dimensions_of_bonding": 3, "is_polar": false, "nearest_neighbours_Å": {"La–O": 2.43, "La–Ge": 3.01, "La–Zn": 3.04}, "neighbours": {"La1": "1 O at 2.93 Å, 3 Ge (1 at 3.01 and 2 at 3.50 Å), 2 Zn at 3.52 Å and 4 La at 3.77 Å", "La2": "1 O at 2.88 Å, 3 Zn (1 at 3.04 and 2 at 3.53 Å), 2 Ge at 3.51 Å and 4 La at 3.80 Å", "La3": "2 O at 2.43 Å (180° apart), 2 Zn at 3.22 Å, 2 Ge at 3.27 Å and 8 La at 3.43 to 3.80 Å", "Zn": "9 La at 3.04 to 3.53 Å", "Ge": "9 La at 3.01 to 3.51 Å", "O": "6 La (4 at 2.43, 1 at 2.88 and 1 at 2.93 Å) [OLa₆ octahedron, uneven bonds]"}, "lowest_mixture_of_other_formulas": [{"formula": "La2Zn", "space_group": "I4/mmm", "share_of_atoms": 0.429, "formation_energy_eV_per_atom": -0.242, "structure_is_by_analogy": true}, {"formula": "La4Ge3", "space_group": "I-43d", "share_of_atoms": 0.333, "formation_energy_eV_per_atom": -0.974, "structure_is_by_analogy": true}, {"formula": "La2O3", "space_group": "P-3m1", "share_of_atoms": 0.238, "formation_energy_eV_per_atom": -3.683, "structure_is_from": "the Materials Project"}], "energy_above_that_mixture_meV_per_atom": 85}, "notes_on_the_results": {"notes": ["No lower state came from starting with parallel or opposed spins."]}, "run_times": {"relaxation_and_ground_state": ["The learned potential PET-MAD, first guess at the structure, which DFT may not use (14 atoms): 19 s on 4 vCPUs (AMD EPYC).", "r²SCAN single point, 4 runs (14 atoms): from 28 s (96 k-points, light settings) to 47 s (36 k-points, spin-polarised) on 4 vCPUs (Intel Xeon), summing to 2.3 min.", "r²SCAN single point, 14 runs: from 9 s to 86 s (both of those: 14 atoms, 90 k-points, spin-polarised, light settings) on 16 vCPUs, summing to 7.6 min.", "r²SCAN relaxation (14 atoms, 120 k-points, 4 steps): 11 s on 16 vCPUs (AMD EPYC).", "r²SCAN single point with band energies (14 atoms, 120 k-points, bands at 128 k-points): 37 s on 16 vCPUs (Intel Xeon).", "Together these used 2.4 vCPU-hours."]}}